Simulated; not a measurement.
{"material": "amorphous SiO₂/largely crystalline HfO₂ with an oxide layer of 50% Li and 50% Lu", "family": "dipole layers between amorphous silica and largely crystalline hafnia", "design": {"dopant": "Li", "codopant": "Lu", "share": 50}, "added_cations_1e14_per_cm2": {"Li": 3.63, "Lu": 3.63}, "method": "Learned potentials made this structure. NEP89 quenched the two films, and PET-MAD relaxed them, and then, with every mass set to 25 u, melted the middle of the stack at 5000 K, held it at 3200 K for 4.5 ps, cooled it to 1400 K in 9 ps and then to 100 K, and relaxed it. r²SCAN at 500 eV (PAW, Γ point, dipole correction) then relaxed it for up to 12 steps, towards 0.12 eV/Å. Atoms tagged 0 stayed where the potentials put them, and those tagged 2 moved as one body. The undoped stacks' and crystalline oxides' values were calculated beforehand in the DFT code, with the same PAW files. A threshold shift is the vacuum step of a blank, which is the same stack with a layer of HfO₂, less this stack's.", "check_against_measurements": "This method missed its check: for six elements, differences between mean shifts were 0.32 V off, where 0.25 was allowed and predicting no change gives 0.44. That supports a large change's direction, and not its size. The other quantities are unchecked. No measured shift was compared for Li. No measured shift was compared for Lu.", "limits": "There is no silicon channel, gate metal or fixed charge, and the layer was put at the interface by hand. The potentials have no explicit long-range electrostatics. PET-MAD's energies favour large dipoles more than r²SCAN's do, so it probably exaggerates differences between layers. The slab's free faces can set its gap. The melt's height is fixed by an assumed volume for each oxide, which the added thickness mostly repeats.", "note": "This is one small glass. Its step scatters from glass to glass by 0.6 to 1.2 V, depending on the layer, so only the mean of many is a prediction. A state's shares are as the DFT code divides it among the atoms, and another division would give other shares.", "zero_of_the_shifts": "The blank only adds HfO₂ to HfO₂, which should shift nothing, yet its vacuum step lies 0.26 ± 0.05 V from that of the stack with no layer, for an unknown cause. So the zero of these shifts is unsure by about that much, and those from the blank were mostly more negative than the measured ones.", "threshold_shift_of_all_cells_V": {"mean": -0.632, "standard_error": 0.084, "cells": 128, "mean_from_the_stack_with_no_layer": -0.367}, "r2SCAN": {"vacuum_step_hafnia_less_silica_eV": -1.844, "slab_gap_eV": 3.464, "highest_filled_state_shares": {"O": 0.92, "Si": 0.02, "Hf": 0.0, "Li": 0.0, "Lu": 0.05}, "lowest_empty_state_shares": {"O": 0.42, "Si": 0.0, "Hf": 0.54, "Li": 0.01, "Lu": 0.03}, "threshold_shift_V": 0.217, "largest_force_left_eV_per_angstrom": 0.117, "dopants": {"Li": {"effective_coordination_number": 3.05, "oxygen_bond_angstrom": 1.97, "share_of_its_oxygens_on_Si": 0.23, "share_of_its_oxygens_on_Hf": 0.85}, "Lu": {"effective_coordination_number": 5.41, "oxygen_bond_angstrom": 2.227, "share_of_its_oxygens_on_Si": 0.36, "share_of_its_oxygens_on_Hf": 0.77}}, "Si_O_Si_bridges": 43, "oxygens_on_one_Si": 11, "O_O_bonds": 0}, "structure_from_the_learned_potentials": {"cell_angstrom": [10.5, 10.5, 28.0], "elements": "O O O Si O Si Si Si O O O O O O Si O Si Si O O O O O O Si O Si O O Si Si Si O Si O O O Si Si O O O O O O O O Si O O O Si O Si O O O O O O Si O Si O Si O Si O Si O Si O O O O O O O Hf O O O O O O Hf Hf Hf O Hf O Hf O O Hf O O O O O O O O O O Hf O O Hf O O O O Hf O Hf Hf O O O O Hf O Hf O O Hf O O O Hf Hf O O Hf Hf Hf Hf O Hf Hf O O Hf Li O O O O O Li O Li Li Lu Lu Lu Lu O O", "tags": "1010001111111110011110001100010101011111001110111010111000000010011100001121121121221222111112221212112112221122111122222121122111112122222122211111111111111111", "positions_angstrom": [[5.546, 7.239, 11.471], [4.009, 0.845, 5.714], [10.154, 0.647, 11.451], [4.506, 9.771, 5.828], [3.148, 3.468, 6.181], [2.521, 4.906, 6.777], [3.356, 4.677, 9.792], [8.814, 3.015, 9.215], [8.655, 8.486, 15.293], [10.057, 6.154, 11.057], [9.12, 8.982, 10.203], [1.784, 6.219, 17.116], [3.828, 4.062, 11.488], [10.199, 2.671, 17.361], [5.976, 0.378, 10.85], [4.399, 2.02, 8.074], [7.486, 9.611, 6.02], [3.807, 1.865, 9.629], [3.331, 1.147, 13.523], [3.094, 0.768, 10.687], [7.694, 4.91, 15.563], [7.993, 0.663, 5.879], [10.472, 0.589, 6.263], [8.596, 8.468, 5.606], [6.319, 6.83, 12.875], [7.473, 6.037, 10.178], [9.773, 7.464, 6.161], [3.448, 8.718, 5.117], [9.188, 4.302, 8.291], [3.467, 0.183, 12.216], [3.411, 1.947, 6.776], [8.525, 5.957, 11.446], [0.634, 7.739, 5.272], [10.133, 2.235, 11.858], [2.069, 1.305, 7.434], [2.593, 9.368, 12.502], [7.936, 7.013, 12.54], [9.661, 9.302, 14.308], [1.103, 6.632, 10.9], [7.394, 3.118, 9.865], [2.666, 6.396, 6.069], [0.243, 10.16, 8.659], [1.016, 7.954, 9.962], [2.813, 3.114, 9.58], [2.056, 5.541, 10.265], [9.349, 5.873, 6.089], [5.731, 9.847, 9.696], [1.966, 8.143, 13.38], [1.735, 6.928, 12.356], [8.902, 1.745, 8.157], [5.297, 1.818, 10.426], [9.834, 4.478, 6.802], [5.03, 5.196, 9.847], [8.946, 10.08, 11.412], [9.947, 2.961, 10.435], [1.863, 9.152, 6.957], [10.144, 7.732, 7.738], [6.03, 9.548, 5.247], [9.42, 3.087, 5.997], [0.948, 4.583, 6.951], [9.185, 1.55, 6.557], [3.348, 5.159, 8.135], [5.921, 6.529, 10.05], [7.209, 9.273, 7.583], [2.166, 7.961, 5.843], [7.52, 0.411, 11.27], [10.34, 8.661, 9.104], [8.305, 4.504, 12.102], [1.078, 0.036, 7.319], [4.611, 9.432, 7.426], [5.838, 8.989, 8.381], [5.655, 7.423, 8.769], [8.861, 9.482, 12.9], [4.809, 1.751, 16.497], [1.637, 4.383, 22.83], [0.274, 8.02, 19.203], [8.228, 5.388, 18.289], [4.076, 0.874, 22.88], [10.284, 2.2, 14.827], [2.76, 1.152, 18.143], [1.672, 2.636, 20.874], [2.813, 3.696, 17.87], [1.636, 0.883, 22.827], [6.888, 7.878, 22.831], [5.11, 4.457, 19.192], [5.513, 4.377, 21.357], [0.265, 4.38, 21.355], [8.181, 6.126, 22.455], [0.667, 4.432, 19.256], [8.505, 3.858, 17.055], [2.817, 4.72, 14.647], [6.288, 6.151, 18.443], [5.246, 0.908, 19.234], [4.078, 4.376, 22.881], [5.513, 0.875, 21.358], [9.326, 0.879, 22.883], [2.942, 7.781, 14.604], [1.674, 9.628, 20.873], [1.831, 9.407, 16.71], [9.329, 4.378, 22.88], [0.514, 8.48, 14.007], [6.876, 7.232, 16.92], [9.644, 2.631, 21.065], [6.602, 0.088, 14.895], [10.118, 0.231, 14.928], [8.18, 9.626, 22.456], [9.65, 9.631, 21.067], [4.396, 2.626, 21.067], [6.635, 8.72, 15.637], [3.209, 8.526, 18.716], [6.923, 6.128, 20.872], [9.648, 6.128, 21.061], [10.288, 4.252, 15.38], [1.164, 2.506, 18.684], [4.38, 6.398, 17.558], [3.099, 7.719, 16.563], [8.178, 2.628, 22.458], [4.398, 9.625, 21.065], [6.924, 9.622, 20.874], [6.888, 4.38, 22.828], [1.638, 7.877, 22.824], [6.772, 1.234, 16.458], [1.674, 6.125, 20.868], [7.591, 3.83, 13.865], [4.617, 9.251, 16.539], [4.398, 6.126, 21.065], [0.262, 0.882, 21.357], [6.93, 10.065, 17.579], [5.856, 7.926, 19.303], [8.226, 2.352, 15.512], [5.006, 9.534, 18.524], [1.424, 9.533, 18.712], [9.33, 7.876, 22.877], [6.099, 5.253, 13.148], [0.265, 7.877, 21.352], [5.516, 7.875, 21.358], [2.929, 6.125, 22.453], [2.928, 2.627, 22.456], [4.078, 7.875, 22.881], [4.634, 2.617, 18.339], [2.929, 9.624, 22.455], [6.922, 2.626, 20.875], [6.885, 0.877, 22.828], [1.67, 4.418, 16.083], [9.896, 6.101, 19.046], [6.794, 2.896, 17.716], [6.165, 2.689, 13.21], [0.34, 0.718, 19.247], [5.108, 10.404, 12.143], [1.727, 2.322, 15.546], [6.37, 0.869, 13.327], [5.918, 7.782, 14.087], [8.416, 6.624, 15.96], [8.11, 9.686, 19.335], [2.985, 0.646, 15.916], [6.034, 3.776, 11.298], [2.813, 5.625, 18.959], [2.931, 3.281, 13.152], [0.9, 2.63, 12.824], [9.05, 2.364, 13.122]]}, "structure_after_r2SCAN": {"cell_angstrom": [10.5, 10.5, 28.0], "elements": "O O O Si O Si Si Si O O O O O O Si O Si Si O O O O O O Si O Si O O Si Si Si O Si O O O Si Si O O O O O O O O Si O O O Si O Si O O O O O O Si O Si O Si O Si O Si O Si O O O O O O O Hf O O O O O O Hf Hf Hf O Hf O Hf O O Hf O O O O O O O O O O Hf O O Hf O O O O Hf O Hf Hf O O O O Hf O Hf O O Hf O O O Hf Hf O O Hf Hf Hf Hf O Hf Hf O O Hf Li O O O O O Li O Li Li Lu Lu Lu Lu O O", "tags": "1010001111111110011110001100010101011111001110111010111000000010011100001121121121221222111112221212112112221122111122222121122111112122222122211111111111111111", "positions_angstrom": [[5.536, 7.298, 11.455], [4.009, 0.845, 5.714], [10.195, 0.667, 11.376], [4.506, 9.771, 5.828], [3.148, 3.468, 6.181], [2.521, 4.906, 6.777], [3.339, 4.671, 9.785], [8.838, 3.014, 9.206], [8.74, 8.592, 15.249], [10.038, 6.22, 10.93], [9.141, 8.97, 10.194], [1.854, 6.349, 17.008], [3.831, 4.031, 11.47], [10.338, 2.838, 17.229], [6.002, 0.413, 10.81], [4.399, 2.02, 8.074], [7.486, 9.611, 6.02], [3.818, 1.884, 9.621], [3.311, 1.105, 13.485], [3.128, 0.769, 10.658], [7.728, 5.02, 15.518], [7.993, 0.663, 5.879], [10.472, 0.589, 6.263], [8.596, 8.468, 5.606], [6.35, 6.898, 12.834], [7.42, 5.993, 10.196], [9.773, 7.464, 6.161], [3.448, 8.718, 5.117], [9.188, 4.302, 8.291], [3.519, 0.169, 12.167], [3.411, 1.947, 6.776], [8.536, 6.003, 11.408], [0.634, 7.739, 5.272], [10.163, 2.246, 11.803], [2.069, 1.305, 7.434], [2.668, 9.329, 12.376], [7.957, 7.093, 12.471], [9.747, 9.4, 14.265], [1.1, 6.653, 10.851], [7.435, 3.102, 9.895], [2.666, 6.396, 6.069], [0.243, 10.16, 8.659], [1.076, 7.98, 9.92], [2.8, 3.112, 9.559], [2.043, 5.53, 10.264], [9.349, 5.873, 6.089], [5.734, 9.853, 9.692], [2.01, 8.167, 13.304], [1.671, 6.936, 12.334], [8.902, 1.745, 8.157], [5.317, 1.85, 10.399], [9.834, 4.478, 6.802], [4.992, 5.22, 9.862], [8.982, 10.105, 11.364], [9.998, 2.987, 10.391], [1.863, 9.152, 6.957], [10.144, 7.732, 7.738], [6.03, 9.548, 5.247], [9.42, 3.087, 5.997], [0.948, 4.583, 6.951], [9.185, 1.55, 6.557], [3.348, 5.159, 8.135], [5.887, 6.542, 10.057], [7.209, 9.273, 7.583], [2.166, 7.961, 5.843], [7.55, 0.432, 11.233], [10.36, 8.659, 9.093], [8.409, 4.566, 12.107], [1.078, 0.036, 7.319], [4.611, 9.432, 7.426], [5.838, 8.989, 8.381], [5.655, 7.423, 8.769], [8.926, 9.547, 12.868], [4.866, 1.892, 16.367], [1.723, 4.558, 22.697], [0.348, 8.193, 19.072], [8.314, 5.511, 18.202], [4.162, 1.048, 22.746], [10.354, 2.296, 14.735], [2.817, 1.237, 18.03], [1.758, 2.811, 20.74], [2.914, 3.824, 17.737], [1.722, 1.057, 22.693], [6.975, 8.052, 22.697], [5.195, 4.621, 19.071], [5.6, 4.552, 21.223], [0.351, 4.554, 21.221], [8.268, 6.301, 22.321], [0.768, 4.59, 19.123], [8.581, 3.99, 16.976], [2.805, 4.848, 14.526], [6.374, 6.322, 18.335], [5.314, 1.075, 19.108], [4.165, 4.55, 22.747], [5.599, 1.05, 21.224], [9.412, 1.053, 22.749], [3.019, 7.812, 14.5], [1.76, 9.802, 20.739], [1.9, 9.52, 16.581], [9.415, 4.552, 22.747], [0.604, 8.586, 13.978], [6.993, 7.385, 16.843], [9.731, 2.805, 20.931], [6.712, 0.197, 14.778], [10.197, 0.333, 14.885], [8.266, 9.8, 22.322], [9.736, 9.806, 20.933], [4.483, 2.8, 20.934], [6.716, 8.845, 15.543], [3.27, 8.671, 18.602], [7.01, 6.303, 20.738], [9.734, 6.303, 20.928], [10.319, 4.368, 15.244], [1.279, 2.649, 18.57], [4.466, 6.556, 17.449], [3.163, 7.842, 16.446], [8.265, 2.802, 22.324], [4.484, 9.799, 20.931], [7.011, 9.797, 20.74], [6.974, 4.554, 22.694], [1.724, 8.051, 22.691], [6.82, 1.36, 16.321], [1.76, 6.299, 20.735], [7.641, 3.905, 13.83], [4.68, 9.386, 16.413], [4.485, 6.3, 20.931], [0.348, 1.056, 21.224], [6.979, 10.214, 17.459], [5.928, 8.111, 19.17], [8.312, 2.465, 15.454], [5.036, 9.698, 18.404], [1.497, 9.704, 18.576], [9.416, 8.05, 22.744], [6.158, 5.317, 13.101], [0.351, 8.052, 21.219], [5.603, 8.05, 21.224], [3.015, 6.3, 22.319], [3.014, 2.802, 22.322], [4.164, 8.05, 22.748], [4.755, 2.785, 18.205], [3.016, 9.799, 22.321], [7.008, 2.801, 20.741], [6.971, 1.051, 22.694], [1.689, 4.545, 15.974], [10.015, 6.292, 18.885], [6.842, 3.026, 17.606], [6.217, 2.745, 13.193], [0.409, 0.889, 19.124], [5.165, 10.458, 12.131], [1.824, 2.458, 15.404], [6.636, 0.935, 13.173], [5.971, 7.859, 14.044], [8.498, 6.74, 15.854], [8.108, 9.818, 19.13], [3.062, 0.742, 15.79], [6.06, 3.818, 11.271], [2.898, 5.761, 18.83], [2.962, 3.284, 13.158], [0.931, 2.648, 12.767], [9.076, 2.378, 13.06]]}, "run_times": ["melt and quench of 2 cells with the learned potential PET-MAD, 64 runs (160 atoms): 1,886 to 5,383 s each on 4 vCPUs (AMD EPYC, Intel Xeon).", "r²SCAN relaxation, 128 runs (160 atoms): 102 to 1,441 s each on 16 vCPUs (AMD EPYC, Intel Xeon).", "HSE06 single point, 4 runs (160 atoms): 375 to 519 s each on 16 vCPUs (AMD EPYC)."]}